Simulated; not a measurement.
{"material": "amorphous Hf₀.₆Sc₀.₄O₁.₈ on InP", "family": "amorphous insulators on silicon, germanium and other cubic channels", "design": {"channel": "InP", "host": "Hf", "guest": "Sc", "share": 0.4, "nitrogen": 0}, "what": "one cell of amorphous Hf₀.₆Sc₀.₄O₁.₈", "formula": "Hf21Sc14O63", "method": "Quenched from the melt with the learned potential PET-MAD, which also gave the vibrations, and relaxed with its cell in r²SCAN (our DFT code). The gap with vibrations is from one snapshot, so its difference from the gap at rest is noisy. A gap is at Γ. It passes over one filled level for every 20 anions, and up to as many empty ones that are spread over fewer than ten atoms. The optical permittivity is from r²SCAN in VASP.", "check_against_measurements": {"summary": "This method failed its check, against internal photoemission from one group on 12 channels and photoemission from seven groups on silicon. Between channels, a change in the insulator's conduction edge over the channel's valence edge was 0.68 eV off (root mean square), where 0.5 was allowed and predicting no change gives 0.70. A change of insulator was 0.69 eV off for electrons, against 0.64, and 0.87 for holes, against 0.92. Without silica, both were about twice as far off as predicting no change. Against internal photoemission, the conduction edges of insulators other than silica lay 0.5 eV too low on silicon, on average, and 0.5 eV too high on germanium. Barriers for holes were 0.7 eV too high on average, and Al₂O₃'s and HfO₂'s on silicon 0.9 to 2.3 eV too high. Nine of the alloy channels weren't compared, SiGe among them. The channel's gap, which the barrier for electrons subtracts, is unchecked, as are the density, the permittivity and the bonds.", "properties": {}}, "caveats": ["By our own rule, a cell is partly crystallised if its cations' strongest Bragg peak is over half a perfect crystal's. Glassy ones have 0.15 to 0.4 of it, and some lie between.", "The hybrid's gaps of these glasses can miss those of real films by about 2 eV either way. Silica's is 9.9 eV against a measured 8.9 (Afanas'ev and Stesmans, 2000)."], "quench_ps": 14.7, "partly_crystallised": false, "density_g_cm3": 7.236, "optical_permittivity_zz": 4.148, "gap_ev": {"r2scan": 4.448, "hse06": 5.625, "dielectric_dependent_pbe0": 6.305, "dielectric_dependent_pbe0_with_vibrations": 6.138}, "cations": {"Hf": {"anions_around": 6.286, "median_bond_angstrom": 2.098}, "Sc": {"anions_around": 6.0, "median_bond_angstrom": 2.12}}, "largest_force_left_ev_angstrom": 0.036, "structure_from_learned_potential": {"lattice_angstrom": [[10.714, 0.0, 0.0], [0.0, 10.714, 0.0], [0.0, 0.0, 10.714]], "sites_fractional": [["Hf", 0.0729, 0.889, 0.7619], ["O", 0.7218, 0.1785, 0.3725], ["O", 0.8982, 0.8831, 0.1877], ["O", 0.5414, 0.5355, 0.9989], ["Hf", 0.0209, 0.0585, 0.0413], ["Sc", 0.0488, 0.2297, 0.7915], ["Sc", 0.9936, 0.4899, 0.3951], ["Hf", 0.7729, 0.0964, 0.7444], ["O", 0.228, 0.8044, 0.8396], ["O", 0.6706, 0.2259, 0.8443], ["O", 0.5067, 0.2512, 0.3032], ["Hf", 0.3593, 0.931, 0.9171], ["O", 0.9147, 0.189, 0.6587], ["O", 0.6411, 0.6976, 0.4998], ["O", 0.2728, 0.2857, 0.2865], ["Sc", 0.2574, 0.654, 0.3872], ["Hf", 0.7473, 0.8437, 0.5666], ["O", 0.788, 0.7134, 0.7013], ["Hf", 0.3989, 0.4584, 0.9076], ["Sc", 0.4881, 0.6063, 0.602], ["O", 0.3441, 0.3267, 0.0416], ["O", 0.7145, 0.7326, 0.9873], ["O", 0.8875, 0.929, 0.7028], ["O", 0.2188, 0.9892, 0.0233], ["Sc", 0.058, 0.9408, 0.4579], ["Hf", 0.7356, 0.5437, 0.0213], ["O", 0.3821, 0.0043, 0.2416], ["O", 0.6492, 0.9466, 0.4038], ["Sc", 0.668, 0.3743, 0.73], ["Hf", 0.2229, 0.4372, 0.1632], ["Hf", 0.2304, 0.8986, 0.1923], ["O", 0.562, 0.4619, 0.4646], ["O", 0.122, 0.5686, 0.2816], ["O", 0.1281, 0.7565, 0.0912], ["Hf", 0.8451, 0.2628, 0.4968], ["Hf", 0.4075, 0.3695, 0.4151], ["O", 0.4427, 0.7962, 0.0171], ["Hf", 0.7101, 0.5615, 0.3908], ["O", 0.0512, 0.347, 0.2211], ["O", 0.466, 0.7373, 0.7198], ["Hf", 0.1036, 0.2029, 0.3405], ["O", 0.6553, 0.9875, 0.6407], ["O", 0.3947, 0.7355, 0.4837], ["O", 0.3439, 0.7557, 0.2513], ["O", 0.4758, 0.0489, 0.0059], ["Sc", 0.6118, 0.8808, 0.058], ["Sc", 0.1739, 0.457, 0.6572], ["O", 0.7968, 0.4504, 0.5894], ["O", 0.7182, 0.978, 0.9093], ["O", 0.8173, 0.4009, 0.3562], ["O", 0.9429, 0.1117, 0.4], ["O", 0.2589, 0.5394, 0.808], ["Sc", 0.3552, 0.8477, 0.6317], ["O", 0.1801, 0.0939, 0.4777], ["Sc", 0.6762, 0.3201, 0.2407], ["Hf", 0.4258, 0.1743, 0.1429], ["O", 0.0189, 0.4186, 0.7704], ["O", 0.9816, 0.9124, 0.9317], ["O", 0.898, 0.5947, 0.0992], ["O", 0.0367, 0.3258, 0.4746], ["O", 0.7761, 0.4915, 0.8452], ["O", 0.3128, 0.5764, 0.0428], ["O", 0.0926, 0.2213, 0.985], ["O", 0.8922, 0.1509, 0.9015], ["O", 0.3753, 0.0061, 0.7468], ["Hf", 0.7271, 0.1502, 0.0149], ["O", 0.6383, 0.5261, 0.2185], ["Hf", 0.2889, 0.1251, 0.6265], ["Hf", 0.4697, 0.6412, 0.15], ["O", 0.2208, 0.2818, 0.7029], ["Hf", 0.8039, 0.0097, 0.2974], ["O", 0.5021, 0.4544, 0.7466], ["Hf", 0.9783, 0.7199, 0.2113], ["O", 0.8788, 0.8877, 0.4448], ["O", 0.8789, 0.6413, 0.3584], ["O", 0.3711, 0.5158, 0.2727], ["Sc", 0.5742, 0.104, 0.4994], ["O", 0.1541, 0.8529, 0.5938], ["O", 0.1093, 0.0485, 0.2241], ["Sc", 0.4791, 0.869, 0.3576], ["O", 0.5831, 0.7746, 0.2199], ["O", 0.6733, 0.0258, 0.158], ["O", 0.1236, 0.8152, 0.3355], ["O", 0.1029, 0.4806, 0.0199], ["O", 0.4215, 0.2332, 0.5446], ["O", 0.5845, 0.2521, 0.0885], ["O", 0.6876, 0.2231, 0.6063], ["Hf", 0.9049, 0.558, 0.707], ["O", 0.4192, 0.9845, 0.5095], ["O", 0.3057, 0.5015, 0.5194], ["Hf", 0.1526, 0.6458, 0.936], ["O", 0.1331, 0.0612, 0.7508], ["O", 0.0022, 0.6911, 0.8237], ["Sc", 0.9707, 0.3511, 0.0543], ["O", 0.7845, 0.358, 0.0735], ["O", 0.041, 0.5678, 0.5666], ["Sc", 0.8247, 0.8182, 0.8652], ["O", 0.8804, 0.1393, 0.1429]]}, "structure_after_r2scan": {"lattice_angstrom": [[10.841, 0.125, 0.178], [0.125, 10.632, 0.265], [0.178, 0.265, 10.733]], "sites_fractional": [["Hf", 0.0705, 0.8886, 0.7596], ["O", 0.7186, 0.1767, 0.3702], ["O", 0.8972, 0.876, 0.1958], ["O", 0.5417, 0.5437, 0.9881], ["Hf", 0.0258, 0.0575, 0.0379], ["Sc", 0.0437, 0.2227, 0.7757], ["Sc", 0.9675, 0.5055, 0.4288], ["Hf", 0.7729, 0.0936, 0.7441], ["O", 0.2377, 0.8133, 0.8348], ["O", 0.6797, 0.2273, 0.8452], ["O", 0.5036, 0.259, 0.2981], ["Hf", 0.3634, 0.9412, 0.9147], ["O", 0.911, 0.1866, 0.6511], ["O", 0.6424, 0.6943, 0.5121], ["O", 0.2614, 0.3018, 0.3141], ["Sc", 0.2529, 0.6521, 0.3888], ["Hf", 0.7431, 0.8373, 0.5752], ["O", 0.794, 0.7133, 0.7156], ["Hf", 0.4076, 0.4592, 0.9116], ["Sc", 0.485, 0.6014, 0.5984], ["O", 0.3476, 0.3257, 0.0524], ["O", 0.7042, 0.7352, 0.9926], ["O", 0.8884, 0.9284, 0.7129], ["O", 0.2213, 0.9901, 0.0198], ["Sc", 0.0565, 0.9359, 0.4523], ["Hf", 0.7323, 0.541, 0.0218], ["O", 0.3837, 0.0039, 0.2385], ["O", 0.6458, 0.9419, 0.4091], ["Sc", 0.6763, 0.3748, 0.7259], ["Hf", 0.2162, 0.4403, 0.1714], ["Hf", 0.2337, 0.898, 0.1918], ["O", 0.5554, 0.4789, 0.4499], ["O", 0.1077, 0.5582, 0.2946], ["O", 0.1375, 0.7571, 0.0949], ["Hf", 0.8395, 0.2607, 0.4866], ["Hf", 0.4064, 0.3737, 0.4159], ["O", 0.4454, 0.8044, 0.0262], ["Hf", 0.687, 0.5945, 0.3597], ["O", 0.067, 0.3203, 0.1828], ["O", 0.4635, 0.7289, 0.7191], ["Hf", 0.099, 0.2027, 0.3321], ["O", 0.6569, 0.9862, 0.6468], ["O", 0.3848, 0.7359, 0.4875], ["O", 0.349, 0.7568, 0.2549], ["O", 0.4793, 0.0541, 0.9981], ["Sc", 0.6118, 0.8885, 0.0568], ["Sc", 0.1815, 0.4643, 0.6696], ["O", 0.8235, 0.4456, 0.6005], ["O", 0.7232, 0.9779, 0.9173], ["O", 0.7947, 0.4165, 0.3621], ["O", 0.9384, 0.1083, 0.3954], ["O", 0.2658, 0.5377, 0.8138], ["Sc", 0.3487, 0.8422, 0.6401], ["O", 0.1767, 0.086, 0.4695], ["Sc", 0.6787, 0.3251, 0.2413], ["Hf", 0.4412, 0.1744, 0.1412], ["O", 0.0209, 0.4161, 0.7992], ["O", 0.9885, 0.9085, 0.9379], ["O", 0.8903, 0.6108, 0.0875], ["O", 0.0178, 0.3265, 0.4491], ["O", 0.7737, 0.487, 0.8484], ["O", 0.3168, 0.5781, 0.0429], ["O", 0.0953, 0.2153, 0.9616], ["O", 0.8962, 0.1448, 0.8959], ["O", 0.3768, 0.0101, 0.7403], ["Hf", 0.7376, 0.1513, 0.0168], ["O", 0.6287, 0.5155, 0.1973], ["Hf", 0.2842, 0.1212, 0.6113], ["Hf", 0.4664, 0.6384, 0.1465], ["O", 0.2039, 0.2816, 0.6721], ["Hf", 0.803, 0.0048, 0.2999], ["O", 0.5064, 0.4492, 0.746], ["Hf", 0.9801, 0.7113, 0.2046], ["O", 0.8765, 0.8851, 0.4551], ["O", 0.8653, 0.651, 0.3533], ["O", 0.3633, 0.5197, 0.273], ["Sc", 0.5744, 0.1014, 0.5053], ["O", 0.1503, 0.8492, 0.5939], ["O", 0.1086, 0.0429, 0.2231], ["Sc", 0.4749, 0.869, 0.3652], ["O", 0.5891, 0.7425, 0.2502], ["O", 0.666, 0.0234, 0.163], ["O", 0.1265, 0.8074, 0.337], ["O", 0.1052, 0.4984, 0.0267], ["O", 0.4249, 0.231, 0.545], ["O", 0.596, 0.257, 0.0846], ["O", 0.6847, 0.2253, 0.6047], ["Hf", 0.9075, 0.5558, 0.7222], ["O", 0.4174, 0.9835, 0.5092], ["O", 0.3074, 0.5035, 0.5262], ["Hf", 0.1657, 0.6566, 0.937], ["O", 0.1365, 0.0581, 0.7425], ["O", 0.0123, 0.6921, 0.8269], ["Sc", 0.9866, 0.362, 0.0171], ["O", 0.8019, 0.3588, 0.0764], ["O", 0.0455, 0.5692, 0.5806], ["Sc", 0.8337, 0.8149, 0.8797], ["O", 0.8786, 0.1232, 0.1414]]}, "run_times": ["r²SCAN and HSE06 on the channel's crystal in our DFT code (8 atoms): 28 s on 16 vCPUs (AMD EPYC).", "melt, quench and vibrations of the glass with PET-MAD, 6 runs (98 atoms): 1,134 to 1,281 s each on 4 vCPUs (Intel Xeon).", "r²SCAN relaxation of the glass in our DFT code, 6 runs (98 atoms): 154 to 332 s each on 16 vCPUs (AMD EPYC, Intel Xeon).", "levels of the glass in our DFT code, once with HSE06 and twice with dielectric-dependent PBE0, 6 runs (98 atoms): 350 to 711 s each on 16 vCPUs (AMD EPYC, Intel Xeon).", "melt and quench of the insulator on the channel with PET-MAD, 10 runs (240 atoms): 952 to 1,344 s each on 16 vCPUs (AMD EPYC, Intel Xeon).", "r²SCAN relaxation of the stack in our DFT code, 10 runs (240 atoms): 275 to 508 s each on 16 vCPUs (AMD EPYC, Intel Xeon)."]}